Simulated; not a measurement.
{"step": "CFO* → CF* + O*", "face": "Ir(111)", "about": "Part of a network of reactions for the thermal atomic layer deposition of Ir on itself. The slab was cut from the crystal at rev-vdW-DF2's lattice (a = 3.859 Å), and is 11.1 Å thick, with its lowest 67% of atoms held. In rev-vdW-DF2's tests of this slab with Cl, CO and an adatom, a finer k-mesh than the energies' moved an energy of adsorption by up to 0.02 eV (1.0%), a wider cell (where the site was the same) by 0.05 eV (2.3%), and more held layers by 0.06 eV (2.9%), where the percentages are of those energies' mean size.", "method": "Plane-wave PAW DFT in our DFT code. rev-vdW-DF2 made the structures and vibrations, from starts that learned potentials proposed, and r²SCAN+rVV10, optB88-vdW and RPBE are single points on those structures. optB88-vdW is close kin to rev-vdW-DF2, so their agreement shows little, and RPBE has no dispersion, so it binds large fragments too weakly. A star marks what is adsorbed. Each fragment is alone in its cell on a clean face, where a film that grows is crowded and rough. Energies are electronic, with no zero-point energy unless they say so. The slab is Ir96, with its lowest 64 atoms held, in a cell of 1.03 nm² by 27.5 Å, with a dipole correction. Its k-mesh is 2×2 shifted for structures and 3×3 shifted for energies, which are extrapolated from a Gaussian smearing of 0.2 eV. Each energy had a search for lower electronic states. rev-vdW-DF2's also tested for a magnet, and the other methods have spin only where it found one. Wavenumbers are with the slab held still, so by the reduced mass the stretch of a bond to one of its atoms is too low, by up to about half where that atom is much the lighter. Reactants and products are each at their lowest found, and apart, from runs that aren't among those timed here. Atoms count as bonded within 1.22 times the sum of their covalent radii plus 0.1 Å, and hollows of different stacking aren't told apart.", "search": "The learned potential PET-MAD began 18 scans and 40 guesses with the bonds half made, and refined the lowest, which it also tried at 24 other places. Another learned potential climbed from 32 copies of the lowest tops. DFT tried 4 of the lowest paths, and a lower one may exist. Moves between sites and conformers are taken to be faster than the step. One calculator jumped between all these structures, which is the likely cause of any warning on its trajectory's energy.", "known_errors": ["Against 15 barriers of small molecules on Ru, Rh, Ir and NiAl, derived from measurements (three are those of functionals that match molecular beams, one of them RPBE), the mean absolute error was 0.41 eV (46% of the mean size) in rev-vdW-DF2, 0.50 (55%) in r²SCAN+rVV10, 0.35 (39%) in optB88-vdW and 0.16 (18%) in RPBE. On average rev-vdW-DF2 put the 7 from the gas 0.56 eV (77%) too low, the 5 splittings on the surface 0.29 eV (31%) too low and the 3 recombinations 0.28 eV (22%) too high. In rev-vdW-DF2, 29 differences between them of over 0.2 eV (0.87 on average) were 58% off, and 86% had the right sign. So rev-vdW-DF2 missed our pass mark (0.2 eV and 25%, with differences under 50% off and 85% right in sign). RPBE met it. Trends between faces are barely tested. No measured case had a halogen, a precursor or a large ligand, or was on Mo or a silicide.", "A random 162 steps were searched again on PET-MAD alone, about three times as hard and from another seed. In rev-vdW-DF2 its top was over 0.1 eV lower (about 14% of a typical barrier) in 24, and that much higher in 11. Only 10 of the lower ones were converged saddles that lead to the products, and those were at most 0.5 eV lower.", "As a test of the program alone, VASP made r²SCAN+rVV10 single points on the same structures for 1099 steps of smaller fragments without spin. Its barriers differed from our DFT code's by a mean 0.004 eV (0.6% of their mean size), and by at most 0.03."], "outcome": "The top is a saddle that was converged on DFT's forces, with a negative curvature along its mode. DFT relaxations from its two sides gave the structures before and after it. Those could stop at 0.05 eV/Å, so either may be a shelf and no true minimum.", "top_above_the_reactants_eV": {"rev-vdW-DF2": 1.78, "r²SCAN+rVV10": 1.88, "optB88-vdW": 1.83, "RPBE": 1.92, "range": "0.14 eV, 8% of their mean size (0.10 eV without RPBE)"}, "reaction_energy_eV": {"rev-vdW-DF2": 0.0, "r²SCAN+rVV10": 0.01, "optB88-vdW": 0.07, "RPBE": 0.18, "range": "0.18 eV, of values near zero (0.07 eV without RPBE)", "signs": "too near zero to tell"}, "rates": {"about": "By transition-state theory, at kT/h over the highest in free energy of the top and the two sides, with no tunnelling, diffusion or count of equivalent paths. Where two fragments meet, a constant is per site, and is to be multiplied by both coverages. The adsorbate's atoms vibrate harmonically on a rigid slab, with imaginary modes and those under 50 cm⁻¹ raised to that, which understates the entropy of what is loosely bound.", "°C": [200, 300, 400], "forward": {"rev-vdW-DF2_zero_point_change_to_the_top_eV": -0.07, "rev-vdW-DF2_prefactor_over_the_top_at_300_°C_per_s": "3.3e+12", "log10_rate_constant_per_s": {"rev-vdW-DF2": [-5.7, -2.5, -0.2], "r²SCAN+rVV10": [-6.8, -3.4, -1.0], "optB88-vdW": [-6.2, -2.9, -0.6], "RPBE": [-7.2, -3.7, -1.3], "range": [1.5, 1.2, 1.1], "range_without_RPBE": [1.1, 0.9, 0.8]}}, "backward": {"rev-vdW-DF2_zero_point_change_to_the_top_eV": -0.03, "rev-vdW-DF2_prefactor_over_the_top_at_300_°C_per_s": "1.1e+13", "log10_rate_constant_per_s": {"rev-vdW-DF2": [-5.6, -2.3, 0.0], "r²SCAN+rVV10": [-6.7, -3.2, -0.8], "optB88-vdW": [-5.4, -2.2, 0.1], "RPBE": [-5.3, -2.1, 0.2], "range": [1.4, 1.1, 1.0], "range_without_RPBE": [1.3, 1.0, 0.9]}}}, "in_rev-vdW-DF2": {"apart": {"CFO*": "O to 1 Ir; C to 1 Ir", "CF*": "C to 3 Ir", "O*": "O to 3 Ir"}, "along_the_path": {"before": {"eV_against_the_top_on_the_structures_mesh": -1.73, "parting_O1–C2_Å": 1.25, "bonded": "O to 1 Ir; C to 1 Ir"}, "top": {"eV_against_the_top_on_the_structures_mesh": 0.0, "parting_O1–C2_Å": 1.9, "bonded": "O to 2 Ir; C to 2 Ir"}, "after": {"eV_against_the_top_on_the_structures_mesh": -1.55, "parting_O1–C2_Å": 2.92, "bonded": "O to 3 Ir; C to 3 Ir"}}, "at_the_top": {"bonds_to_the_slab_Å": {"O1–Ir(s)": [2.0, 2.13], "C2–Ir(s)": [1.94, 2.01]}, "own_bonds_Å": {"C2–F3": 1.3}, "bader_charge_e": -0.79, "bader_charges_e": {"O1": -0.71, "C2": 0.54, "F3": -0.62}, "work_function_eV": {"clean": 5.75, "with_it": 5.77}, "d_band_centre_of_the_bonded_atoms_when_clean_eV": -2.13, "largest_move_of_a_slab_atom_Å": 0.19, "wavenumbers_cm-1": "519i 121 184 275 319 412 508 572 1229", "structure_Å": "O1 0.00 0.00 1.59; C2 -0.96 1.64 1.52; F3 -1.28 1.80 2.77; Ir(s) -1.58 0.27 0.18; Ir(s) 1.27 0.24 0.06; Ir(s) -0.13 2.67 0.11"}}, "run_times": ["a search for a fragment's poses with the learned potential PET-MAD (99 atoms): 493 s on 16 vCPUs (AMD EPYC).", "a search for a step's saddles with the learned potential PET-MAD (99 atoms): 767 s on 16 vCPUs (Intel Xeon).", "rev-vdW-DF2 search for a saddle and its ends in our DFT code, with the learned potential PET-MAD choosing the steps, 2 runs (99 atoms): 668 to 1,243 s each on 16 vCPUs (AMD EPYC).", "rev-vdW-DF2 relaxation of a slab in our DFT code (96 atoms): 58 s on 16 vCPUs (AMD EPYC).", "rev-vdW-DF2 single point on a slab in our DFT code, with a search for lower electronic states, 3 runs (96 to 99 atoms): 30 to 471 s each on 16 vCPUs (AMD EPYC).", "r²SCAN+rVV10 single point on a slab in our DFT code, with a search for lower electronic states, 2 runs (96 to 99 atoms): 206 to 329 s each on 16 vCPUs (AMD EPYC).", "optB88-vdW single point on a slab in our DFT code, with a search for lower electronic states, 2 runs (96 to 99 atoms): 52 to 184 s each on 16 vCPUs (AMD EPYC, Intel Xeon).", "RPBE single point on a slab in our DFT code, with a search for lower electronic states, 2 runs (96 to 99 atoms): 39 to 150 s each on 16 vCPUs (AMD EPYC, Intel Xeon).", "searches for saddles and their ends with a learned potential, and not DFT (99 atoms): 9 s on one shared H100.", "rev-vdW-DF2 force constants of an adsorbate by finite differences in our DFT code (99 atoms): 619 s on 16 vCPUs (Intel Xeon)."]}